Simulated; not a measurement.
{"formula": "Hf2Cr4Zn3C3", "space_group": "C2/c", "property": "magnetic ground state among collinear orders", "method": {"name": "r²SCAN", "program": "dft", "known_error": "On metals of V to Ni other than oxides and halides in our tests, it told rightly whether a magnet has a net moment or is an antiferromagnet in 82 of 96, made strong magnets' net moments 14% too large on average, and gave moments to 13 of 22 that have no magnetic order. Its competing phases and elements may have used any of our builds. Put on one zero, their energies agreed within 0.13 meV per atom in nine of ten, but about one magnetic run in fifty ended in another state."}, "notes": ["The moments are spins alone, and a site's is that within a sphere whose radius is about 0.4 of its atom's shortest bond.", "A label such as Cr1 counts that element's sites, in the structure's order.", "The values with spin–orbit coupling rest on a further run, with no atom moved and the spins started along c. All the others leave it out.", "r²SCAN puts the magnetic metals Cr, Fe and Co too low in energy beside many of their compounds, so one that has been made can seem unstable, most of all where that element is among its competing phases.", "Plain r²SCAN's moments in the antiferromagnetic metals that we tested were about right where the measured ones are large, but 1 to 2 μB too high where those are about 2 μB or less. Plain r²SCAN also gives moments, small or large, to many metals that have no magnetic order."], "caution": "Some of these results are doubtful; see the notes after them.", "values": {"magnetic_order": "antiferromagnetic", "kind_of_order_is_decided_in_this_method": true, "net_moment_μB_per_formula_unit": 0.0, "site_moments_μB": {"Cr1": [1.47, -1.47], "Cr2": [1.51, -1.51]}, "with_spin_orbit": {"sizes_of_spin_moments_μB": {"Cr": 1.49}}, "without_it_on_the_same_k_points": {"sizes_of_spin_moments_μB": {"Cr": 1.49}}, "list_of_orders": [{"order": "the ground state's order (spins opposed in all of the Cr1–Cr1 pairs at 2.60 Å, all of the Cr2–Cr2 pairs at 2.60 Å, all of the Cr1–Cr2 pairs at 2.62 Å and none at 4.48 Å)", "energy_meV_per_magnetic_atom": -36}, {"order": "spins opposed in all of the Cr1–Cr1 pairs at 2.60 Å, all of the Cr2–Cr2 pairs at 2.60 Å, all of the Cr1–Cr2 pairs at 2.62 Å and all at 4.48 Å", "energy_meV_per_magnetic_atom": -25}, {"order": "spins opposed in half of the Cr1–Cr1 pairs at 2.60 Å, half of the Cr2–Cr2 pairs at 2.60 Å, half of the Cr1–Cr2 pairs at 2.62 Å and half at 4.48 Å", "energy_meV_per_magnetic_atom": -14.0}, {"order": "parallel spins (1.2 μB on Cr)", "energy_meV_per_magnetic_atom": 0}]}, "structure": {"cell": {"a": 8.967, "b": 5.172, "c": 13.234, "beta": 103.26}, "sites": [["Hf", "8f", 0.043, 0.0804, 0.8891], ["Cr", "8f", 0.1091, 0.4096, 0.076], ["Cr", "8f", 0.2278, 0.42, 0.4238], ["Zn", "4e", 0, 0.436, 0.25], ["Zn", "8f", 0.2413, 0.1565, 0.2516], ["C", "4c", 0.25, 0.25, 0], ["C", "8f", 0.0847, 0.2547, 0.5]], "relaxed_in": "r²SCAN", "starting_structure": "a calculated one from the Open Quantum Materials Database"}, "ground_state": {"method": "r²SCAN", "program": "dft", "energy_above_hull_meV_per_atom": 68}, "notes_on_the_results": {"notes": ["By their coarse meshes of k-points, the list's energies can be several meV off.", "Spins are opposed in all of the Cr1–Cr1 pairs at 2.64 Å and in all of the Cr1–Cr2 pairs at 2.64 Å. The spins form (001) layers 2.0 to 4.5 Å apart, two up and two down.", "This is the lowest state found from 59 collinear starts. The list's distances and energies, per Cr, are from rougher runs with fewer k-points, on the structure relaxed from parallel spins. With the two compared states relaxed and with the full k-points, this state lies 47 meV per Cr below parallel spins. The list leaves out further states, from +5.0 up."]}}